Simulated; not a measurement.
{"formula": "Ca2CoGa4Ge2", "space_group": "I4/mmm", "property": "relaxed structure and formation energy", "method": {"name": "r²SCAN", "program": "dft", "known_error": "On alloys and other crystals with few anions or none in our tests, it missed measured formation enthalpies by 0.05 eV per atom and volumes by 1.5% on average. Its competing phases and elements may have used any of our builds. Put on one zero, their energies agreed within 0.13 meV per atom in nine of ten, but about one magnetic run in fifty ended in another state."}, "notes": ["A learned potential took the relaxation's first steps, and DFT finished it. No distortion of lower symmetry was looked for, except any that an order of spins or orbitals brings, so the crystal may be unstable against one.", "The hull is built from a list of measured and predicted phases of these elements, in the same method. Most of those were relaxed by a learned potential and then loosely by DFT, which in a few left the potential's cell as it was.", "In our tests the cohesive energies of 22 transition metals missed by 0.4 eV per atom on average, and a compound carries its elements' errors in proportion.", "The states at the Fermi level are averaged over about 0.1 eV.", "Our list of phases has no other structure of this formula, so none was compared.", "r²SCAN puts the magnetic metals Cr, Fe and Co too low in energy beside many of their compounds, so one that has been made can seem unstable, most of all where that element is among its competing phases. In our tests, the formation energies of CoSb, Co₂P, Zr₂Co, HfCo₂, FeGe, FeSi and Cr₃Si lay about 0.1 to 0.2 eV per atom above measured ones, but those of Pt's alloys with Cr or Fe (CrPt₃, FePt, FePt₃ and Fe₃Pt) lay about as far below."], "values": {"formation_energy_eV_per_atom": -0.445, "energy_above_hull_meV_per_atom": 36, "cohesive_energy_eV_per_atom": 3.56, "band_gap_eV": 0.0, "states_at_fermi_level_per_eV_per_atom": 0.23, "unenhanced_sommerfeld_coefficient_mJ_per_K2_per_mol_of_atoms": 0.54, "density_g_per_cm3": 5.49, "volume_Å3_per_atom": 18.94, "magnetic_order": "none", "dimensions_of_bonding": 3, "is_polar": false, "nearest_neighbours_Å": {"Co–Ga": 2.45, "Ga–Ge": 2.74, "Ca–Ge": 2.99}, "neighbours": {"Ca": "5 Ge (4 at 2.99 and 1 at 3.19 Å) and 4 Ga at 3.12 Å", "Co": "8 Ga at 2.45 Å [cube]", "Ga": "2 Co at 2.45 Å, 5 Ga (1 at 2.59 and 4 at 2.94 Å), 2 Ge at 2.74 Å and 2 Ca at 3.12 Å", "Ge": "4 Ga at 2.74 Å and 5 Ca (4 at 2.99 and 1 at 3.19 Å)"}, "shortest_distances_of_other_pairs_Å": {"Ca–Co": 3.63, "Ca–Ca": 3.95}, "lowest_mixture_of_other_formulas": [{"formula": "CaGaGe", "space_group": "P6_3/mmc", "share_of_atoms": 0.667, "formation_energy_eV_per_atom": -0.619, "structure_is_from": "the Materials Project"}, {"formula": "CoGa2", "space_group": "P4/mmm", "share_of_atoms": 0.333, "formation_energy_eV_per_atom": -0.204, "structure_is_by_analogy": true}], "energy_above_that_mixture_meV_per_atom": 36}, "structure": {"cell": {"a": 4.152, "c": 19.78}, "sites": [["Ca", "4e", 0, 0, 0.1833], ["Co", "2a", 0, 0, 0], ["Ga", "8g", 0, 0.5, 0.0655], ["Ge", "4e", 0, 0, 0.3444]], "relaxed_in": "r²SCAN", "before_relaxation": {"source": "a calculated one, made by putting other elements into a structure from the Materials Project or the Crystallography Open Database and relaxing it with the learned potential PET-OMat", "space_group": "I4/mmm", "cell": {"a": 4.189, "c": 19.94}, "sites": [["Ca", "4e", 0, 0, 0.183], ["Co", "2a", 0, 0, 0], ["Ga", "8g", 0, 0.5, 0.0665], ["Ge", "4e", 0, 0, 0.3416]]}}, "notes_on_the_results": {"notes": ["The formation energy is relative to fcc Ca, ferromagnetic fcc Co (lower in r²SCAN than its usual form), α-Ga and diamond Ge.", "No lower state came from starting with parallel or opposed spins."]}, "run_times": {"relaxation_and_ground_state": ["r²SCAN single point, 7 runs: from 7 s (9 atoms, 243 k-points, light settings) to 21 s (18 atoms, 100 k-points, spin-polarised, light settings) on 4 vCPUs (AMD EPYC), summing to 96 s.", "r²SCAN single point, 2 runs (18 atoms, 100 k-points, spin-polarised, light settings): 9 to 17 s each on 16 vCPUs (AMD EPYC).", "r²SCAN relaxation (9 atoms, 243 k-points, 5 steps): 18 s on 4 vCPUs (AMD EPYC).", "r²SCAN single point with band energies (9 atoms, 256 k-points, bands at 157 k-points): 11 s on 16 vCPUs (AMD EPYC).", "Together these used 17 vCPU-minutes."]}}